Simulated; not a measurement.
{"formula": "SiAs4Se8", "space_group": "F-43m", "property": "point defect", "of": {"defect": "N on Se's site", "site": ["Se", "16e", 0.1207, 0.1207, 0.1207]}, "method": {"name": "HSE06 supercell at one k-point, with the atoms held where r²SCAN+rVV10 left them after a search in PBEsol, and corrected for its size", "program": "VASP 6.6.1, with our DFT code for the band gap and the permittivities, and pydefect 0.10.1 for the correction"}, "notes": ["Charges from +1 to −1 were calculated, in a supercell of 52 atoms whose images lie 10.9 Å apart. There, at one mean-value k-point, away from Γ, VASP relaxed eleven defect structures with PBEsol, and then, with r²SCAN+rVV10, the best at each charge that the defect held. A relaxation stops, often at its first step in the second functional, once it is predicted to gain under 4 meV more in the first or 8 meV in the second, and that gain is counted. One that runs out of steps may have up to 50 meV left. The size correction (after Kumagai and Oba) uses a static permittivity of 28. Of two sites it is on the one that is lowest at a charge of −1, by 0.16 eV in PBEsol. Its other charges were started only there, and on another site its levels may differ.", "Only the nearest neighbours are listed, so longer bonds may be left out.", "A shallow level's depth isn't the hybrid's own, since the model takes its mass and permittivity from the study in r²SCAN."], "caution": "Some of these results are doubtful; see the notes after them.", "structure": {"cell": {"a": 10.911}, "sites": [["Si", "4a", 0, 0, 0], ["As", "16e", 0.3853, 0.3853, 0.3853], ["Se", "16e", 0.1207, 0.1207, 0.1207], ["Se", "16e", 0.6193, 0.6193, 0.6193]], "relaxed_in": "r²SCAN+rVV10", "starting_structure": "a calculated one from the Open Quantum Materials Database"}, "values": {"host_band_gap_eV": 1.03, "stable_charges": [0, -1], "transition_levels": [{"charges": "0/-1", "above_valence_band_eV": 0.01, "below_conduction_band_eV": 1.02, "kind": "shallow acceptor"}]}, "ground_state": {"method": "r²SCAN+rVV10", "program": "our DFT code", "energy_above_hull_meV_per_atom": 49, "magnetic_order": "none"}, "notes_on_the_results": {"notes": ["VASP then ran HSE06 on two of the defect's structures and on the perfect cell, with the atoms held. Those are the states that were stable in r²SCAN or might become so, and the hybrid hasn't tested any other charge. The valence-band top is the perfect cell's highest level, moved by r²SCAN's step from its k-point to the true top, and the gap of 1.0 eV is HSE06's by our DFT code.", "As the Fermi level rises through the gap, the defect's charge goes from 0 to −1. (0/−1) is shallow: no deeper state of its hole was found, and a hydrogen-like model with a calculated band mass of 0.57 free-electron masses binds it by roughly 0.01 eV. No positive state was found to be stable in the gap.", "Counting from the valence-band top, the study from r²SCAN+rVV10's energies, in the same gap, has (0/−1) shallow, about 0.01 eV from the valence-band top by a hydrogen-like model.", "At a charge of −1, it has 1 Si at 1.68 Å and 1 As at 1.74 Å, where Se had 1 Si at 2.28 Å, and lies 0.4 Å off the site, and one As atom has moved 1.0 Å towards the defect's site.", "In HSE06 some of the charge is in a band at a charge of 0, so that state is left out.", "These further numbers aren't settled. A state at a charge of 0 isn't counted, since some of the charge is in a band. If it is counted, then by HSE06's own states, at 0 and −1, (0/−1) lies 0.18 eV inside the valence band. The energy of so spread a hole depends on the cell. At its one k-point, the perfect crystal's highest filled level lies 0.35 eV below the valence-band top, and the hole gains up to 0.10 eV by exchange with itself.", "The remaining notes are on the crystal's structure and ground state.", "At its size, the gap in r²SCAN+rVV10 is typically 20 to 40% too narrow, by our tests, and can be under half the real one."], "on_the_method": {"known_error": "Only two deep acceptors' levels were checked, which were 0.06 and 0.13 eV deeper than measured."}}, "run_times": {"this_property": ["Our DFT code, r²SCAN single point, 2 runs (13 atoms): 17 s (5×5×5 k-mesh) and 18 s (3×3×3 k-mesh) on 4 vCPUs (Intel Xeon Platinum 8259CL).", "Our DFT code, r²SCAN single point with band energies, 2 runs (13 atoms, 4×4×4 k-mesh): 17 s (bands at 21 k-points) and 30 s (bands at 34 k-points) on 4 vCPUs.", "Our DFT code, HSE06 single point (13 atoms, 4×4×4 k-mesh): 64 s on 16 vCPUs (AMD EPYC).", "Our DFT code, r²SCAN single point with band energies (13 atoms, 4×4×4 k-mesh, bands at 4 k-points): 14 s on 4 vCPUs (AMD EPYC).", "Our DFT code, r²SCAN DFPT Γ-point phonons, permittivity and Born charges with their ground state (13 atoms, 4×4×4 k-mesh, 6×6×6 k-mesh for the density and further k-points of its own for the field's response): 80 s on 16 vCPUs (AMD EPYC).", "pydefect, finite-size charge corrections, 18 runs: 2 to 3 s each on 4 vCPUs (AMD EPYC), summing to 39 s.", "Its runs, timed or not, include those on the perfect crystal, and the semilocal search for the defect's structures."]}}